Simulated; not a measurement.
{"formula": "HfMo2O8", "space_group": "C2/c", "property": "pair of antisites", "of": {"defect": "Hf and Mo on each other's sites", "charge": 0}, "method": {"name": "r²SCAN supercell, relaxed in a fixed cell", "program": "dft", "known_error": "It wasn't checked against measurement; in seven tests a larger cell changed it by up to 0.34 eV, and may change it by more where the two atoms aren't neighbours or leave their sites."}, "notes": ["Two nearby atoms of unlike elements, from among Hf and Mo, were exchanged in a supercell of 88 atoms that repeats every 10.8 Å, and all atoms were relaxed in the fixed cell.", "Only the neutral defect was calculated, though in a crystal with a gap a charged one may cost less.", "The values leave out spin–orbit coupling.", "The remaining notes are on the crystal's structure and ground state.", "In a wide-gap oxide of Ti, V, Nb, Ta, Mo or W, the gap in r²SCAN is typically 0 to 15% below the measured edge of absorption, by our tests."], "values": {"energy_to_exchange_two_nearby_atoms_eV": 3.09}, "structure": {"cell": {"a": 11.455, "b": 7.881, "c": 7.444, "beta": 122.29}, "sites": [["Hf", "4e", 0, 0.0192, 0.25], ["Mo", "8f", 0.2179, 0.2781, 0.7577], ["O", "8f", 0.093, 0.1127, 0.5799], ["O", "8f", 0.1334, 0.4629, 0.6639], ["O", "8f", 0.1451, 0.2034, 0.2872], ["O", "8f", 0.1533, 0.1644, 0.9381]], "relaxed_in": "r²SCAN", "starting_structure": "a calculated one from the Materials Project"}, "ground_state": {"method": "r²SCAN", "program": "dft", "energy_above_hull_meV_per_atom": 0, "magnetic_order": "none"}, "notes_on_the_results": {"notes": ["The cheapest pair is Hf–Mo (3.63 Å), whose exchange takes 3.09 eV.", "The mean distance to the atoms that were nearest to each site goes from 2.19 to 2.07 Å with Mo on Hf's site and from 1.77 to 2.01 Å with Hf on Mo's site. The distances that shorten by 0.4 Å or more, to under 3.6 Å, are 1 Mo–O from 2.89 to 2.02 Å, 1 Hf–O from 2.89 to 2.46 Å, 1 Mo–O from 3.90 to 3.39 Å, 1 O–O from 3.07 to 2.60 Å, 1 O–O from 3.32 to 2.83 Å and 2 O–O from 3.49 to 3.07 Å.", "The crystal's gap in r²SCAN is 3.32 eV, and the swap leaves 2.0 electrons in it, about 0.5 eV above the valence band, and 4.0 empty states in it, about 2.9 eV above the valence band. Further filled levels lie up to about 0.2 eV above the valence band.", "A learned potential (PET-OMat) gave DFT its first guesses, and found no other low minimum by pushing the atoms around this pair, leaving aside any in which it goes back. Also relaxed: Hf–Mo (3.85 Å), 0.85 eV higher; Hf–Mo (3.82 Å), 0.92 eV higher; Hf–Mo (3.40 Å), 1.01 eV higher."]}, "run_times": {"this_property": ["The learned potential PET-OMat, relaxations of a supercell with an antisite pair (88 atoms, 4 defect positions): 2.1 min on 16 vCPUs (AMD EPYC).", "r²SCAN relaxation in a fixed cell, 5 runs (88 atoms, 9 k-points): from 3.8 min to 8.9 min (both of those: 8 steps) on 16 vCPUs, summing to 37 min.", "r²SCAN single point, 9 runs (88 atoms): from 61 s (18 k-points) to 4.6 min (9 k-points, spin-polarised) on 16 vCPUs, summing to 21 min.", "r²SCAN single point, 2 runs (22 atoms): 10 s (36 k-points) and 13 s (72 k-points) on 4 vCPUs (AMD EPYC).", "Together these used 16 vCPU-hours.", "Its runs, timed or not, include those on the perfect crystal."]}}